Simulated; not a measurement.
{"formula": "Ca2Ga2O5", "space_group": "Ima2", "property": "a calculation that gave no result", "of": {"calculation": "a search for hops in a learned potential", "settings": {"ion": "O", "by": "interstitial"}}, "method": {"name": "a search for hops in a learned potential, for the crystal as relaxed in r²SCAN", "program": "UPET 0.3.1, and the DFT code"}, "notes": ["The remaining notes are on the crystal's structure and ground state.", "The gap in r²SCAN is typically 20 to 30% too narrow, by our tests."], "structure": {"cell": {"a": 14.58, "b": 5.571, "c": 5.352}, "sites": [["Ca", "8c", 0.1071, 0.0276, 0], ["Ga", "4a", 0, 0, 0.4883], ["Ga", "4b", 0.25, 0.5707, 0.0353], ["O", "4b", 0.25, 0.6237, 0.3853], ["O", "8c", 0.0142, 0.7457, 0.24], ["O", "8c", 0.1411, 0.0701, 0.4578]], "relaxed_in": "r²SCAN", "starting_structure": "a calculated one from the Materials Project"}, "ground_state": {"method": "r²SCAN", "program": "dft", "energy_above_hull_meV_per_atom": 9, "magnetic_order": "none"}, "notes_on_the_results": {"notes": ["No barrier is given for interstitial O, since the search in the learned potential failed to reach the saddle of a hop that may decide the barrier, and a second search, in PET-OMat, gave no sound path either. So DFT had no sound path to calculate. The search ran in the learned potential PET-MAD, in a supercell of 72 atoms that repeats every 7.7 Å, with the crystal's lattice held. The interstitial and its saddles were then relaxed again in a cell of 288 atoms (15.4 Å), whose energies are given. The potential has no notion of charge. The interstitial can rest in several forms. Form A is at (0.31, 0.13, 0.36), with 1 Ga at 1.91 Å and 1 O at 1.51 Å. Form B, which is 0.37 eV higher, is at (0.32, 0.35, 0.06), with 1 Ga at 1.86 Å, 2 Ca at 2.25 to 2.54 Å and 1 O at 1.50 Å. Form C, which is 0.67 eV higher, is at (0.25, 0.02, 0.06), with 2 Ca at 2.20 Å and 1 O at 1.49 Å. Form D, which is 0.59 eV higher, is at (0.08, 0.68, 0.21), with 1 Ga at 1.91 Å and 1 O at 1.46 Å. Energies are counted from the interstitial's lowest form. The interstitial's lowest hops are one from form B to form D, in which 2 atoms move together, by 2.10 and 0.90 Å, with its saddle at 0.63 eV; one from form A to form B, in which 2 atoms move together, by 0.90 and 0.90 Å, at 0.72 eV; one from form D to form C, in which 2 atoms move, but not in step, by 2.82 and 2.10 Å, at 1.23 eV (1.53 in the smaller cell); one from form A to form C, in which 2 atoms move, but not in step, by 3.71 and 0.90 Å, at 1.32 eV in the smaller cell; one from form B to form C, in which 2 atoms move together, by 3.25 and 1.23 Å, at 1.95 eV in the smaller cell. A saddle that is given only for the smaller cell couldn't be followed into the larger. Of 40 candidate hops, 6 were followed to a saddle. As the potential relaxes them, without DFT, the hops that it followed to a saddle cross the crystal along b at 1.32 eV, which is at best an upper limit. That figure doesn't count as a value. Halfway along, and roughly relaxed by the potential in the smaller cell, 2 hops whose saddles weren't reached lie at 0.26 eV (though its saddle is probably over 0.67) and 0.72 eV. The search broke down there, so that is no result. Their bands had their highest images at 1.81 eV and 7.36 eV when given up, which is no result either. The search was then repeated with PET-OMat as the potential. As the potential relaxes them, without DFT, the hops that it followed to a saddle cross the crystal along c at 0.90 eV, which fails a check and may be far off. That figure doesn't count as a value. Halfway along, and roughly relaxed by the potential in the smaller cell, 2 hops whose saddles weren't reached lie at 0.22 eV (though its saddle is probably over 0.59) and 0.67 eV. The search broke down there, so that is no result. Their bands had their highest images at 3.88 eV and 31.38 eV when given up, which is no result either. Every barrier, place, length and energy here, but the perfect crystal's, comes from structures that the learned potential relaxed and DFT didn't. Fixed settings of the search for hops, unless a run says otherwise: BFGS relaxes the defect's forms to 0.015 eV/Å or for 150 steps, whichever comes first. Each hop is first relaxed halfway along, in up to 5 of the roomiest ways past the atoms in between. Only hops that may bear on a barrier, and a few more, get a band, by one of those ways. Another way gets one only if its middle lies below that band's top, so a lower way can be missed. A band starts with 5 to 9 images between its ends, and has springs of 1 eV/Å² and the improved tangent. FIRE moves it to 0.3 eV/Å or for 25 steps, and then, with its top image climbing and looser limits for the others, to 0.04 eV/Å or for 80 steps. A band that passes a resting place is split there. A top image that hasn't settled is then moved on its own, by BFGS. A hop is given up if its ends relax to other places, if over 0.12 eV/Å is left on its top image, or if an atom jumps over 2.2 Å between images. In a larger cell BFGS relaxes each form and saddle to 0.01 eV/Å or for 110 steps, with a saddle kept from moving along its band. Any band still running 120 minutes into the search is stopped, and so is any relaxation at 180 minutes. Within one search, any second potential only recalculates the energies, with no atom moved, and its figures aren't given here."]}, "run_times": {"this_calculation": ["The learned potential PET-MAD, relaxations and nudged elastic bands for an interstitial's hops, then single points of the smaller cell in PET-OMat (73 atoms, at least 6 paths, minima and saddles relaxed again with 289 atoms): 2.0 h on 16 vCPUs (AMD EPYC).", "The learned potential PET-OMat, relaxations and nudged elastic bands for an interstitial's hops, then single points of the smaller cell in PET-MAD (73 atoms, at least 8 paths, minima and saddles relaxed again with 289 atoms): 66 min on 16 vCPUs (AMD EPYC).", "Together these used 49 vCPU-hours."]}}